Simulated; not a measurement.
{"formula": "C32H36Cl2N4O4Ru", "space_group": "P-1", "property": "band gap", "method": {"name": "HSE06, without phonons or spin–orbit coupling, but for the values that name the coupling", "program": "dft", "known_error": ""}, "notes": ["In our tests on eight semiconductors of Ru or Ir, HSE06's gaps were 0.3 eV wider than measured on average, and r²SCAN's were the nearer in six.", "Coordinates of k are in the reciprocal axes of the conventional cell."], "values": {"band_gap_eV": 1.93, "gap_type": "indirect, but nearly direct", "valence_top_at": "zone-boundary point k = (0.5, 0, 0)", "conduction_bottom_at": "zone-boundary point k = (0.5, −0.5, 0)", "least_direct_gap_eV": 1.96, "least_direct_gap_at": "zone-boundary point k = (0.5, −0.5, 0)", "band_gap_with_spin_orbit_eV": 1.92}, "structure": {"cell": {"a": 8.543, "b": 8.813, "c": 10.109, "alpha": 91.37, "beta": 104.85, "gamma": 93.76}, "sites": [["N", "2i", 0.0527, 0.2068, 0.1093], ["N", "2i", 0.2425, 0.9897, 0.1005], ["H", "2i", 0.0161, 0.7524, 0.458], ["H", "2i", 0.0532, 0.4397, 0.8399], ["H", "2i", 0.0598, 0.8029, 0.6339], ["H", "2i", 0.1416, 0.675, 0.9876], ["H", "2i", 0.1282, 0.6299, 0.5799], ["H", "2i", 0.1547, 0.0215, 0.4389], ["H", "2i", 0.2056, 0.5696, 0.346], ["H", "2i", 0.222, 0.0533, 0.6176], ["H", "2i", 0.2405, 0.9821, 0.858], ["H", "2i", 0.2664, 0.336, 0.6215], ["H", "2i", 0.3676, 0.055, 0.5179], ["H", "2i", 0.3704, 0.3404, 0.3687], ["H", "2i", 0.3501, 0.4265, 0.9264], ["H", "2i", 0.3758, 0.5084, 0.6906], ["H", "2i", 0.4151, 0.0899, 0.2704], ["H", "2i", 0.3901, 0.8253, 0.3032], ["H", "2i", 0.4583, 0.3826, 0.5921], ["H", "2i", 0.4887, 0.3019, 0.1354], ["Ru", "1a", 0, 0, 0], ["C", "2i", 0.019, 0.4625, 0.1775], ["C", "2i", 0.0312, 0.6687, 0.9055], ["C", "2i", 0.1073, 0.7478, 0.556], ["C", "2i", 0.1632, 0.4683, 0.2803], ["C", "2i", 0.197, 0.2149, 0.2069], ["C", "2i", 0.253, 1.002, 0.5289], ["C", "2i", 0.2541, 0.3423, 0.2944], ["C", "2i", 0.2603, 0.8341, 0.5446], ["C", "2i", 0.295, 0.0907, 0.2007], ["C", "2i", 0.3476, 0.8749, 0.0915], ["C", "2i", 0.3803, 0.8385, 0.9656], ["C", "2i", 0.3885, 0.3887, 0.6683], ["C", "2i", 0.4218, 0.7991, 0.2084], ["C", "2i", 0.4348, 0.342, 0.9201], ["C", "2i", 0.4684, 0.3095, 0.7949], ["C", "2i", 0.4887, 0.728, 0.9622], ["O", "2i", 0.3147, 0.9047, 0.8476], ["O", "2i", 0.3828, 0.7696, 0.5444], ["Cl", "2i", 0.0485, 0.1265, 0.8045]], "relaxed_in": "r²SCAN+rVV10", "starting_structure": "a measured one from the Crystallography Open Database"}, "ground_state": {"method": "r²SCAN+rVV10", "program": "dft", "energy_above_hull_meV_per_atom": 177, "band_gap_eV": 1.02, "magnetic_order": "none"}, "notes_on_the_results": {"notes": ["The gap with spin–orbit coupling is HSE06's, less the 0.01 eV that the coupling takes from the gap in r²SCAN on this structure.", "The remaining notes are on the crystal's structure and ground state.", "Its volume ends 8% smaller than in the measured structure from which it began. The calculation leaves out thermal and zero-point expansion."]}, "run_times": {"this_property": ["HSE06 single point with band energies (79 atoms, 12 k-points, bands at 6 k-points): 44 s on 32 vCPUs (Intel Xeon).", "r²SCAN single point, 2 runs (79 atoms): 20 s (18 k-points) and 49 s (60 k-points) on 16 vCPUs (Intel Xeon).", "r²SCAN single point with band energies, 2 runs (79 atoms, 18 k-points): 31 s (bands at 69 k-points) and 34 s (bands at 39 k-points) on 16 vCPUs (Intel Xeon).", "r²SCAN+SOC single point with band energies (79 atoms, 18 k-points, with a search for the band edges over many further k-points): 78 s on 16 vCPUs (Intel Xeon).", "Together these used 80 vCPU-minutes.", "Of these, the runs added for a study of the band edges with spin–orbit coupling (methods run: r²SCAN, r²SCAN+SOC) used 57 vCPU-minutes.", "A calculation may also rest on runs that weren't added for it."]}}